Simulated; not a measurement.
{"formula": "Ce7Ir3", "space_group": "P6_3mc", "property": "phonon-limited electrical resistivity", "method": {"name": "An attempt at harmonic phonons and their coupling to the electrons by linear response in r²SCAN, without spin–orbit coupling, and then at the Boltzmann equation, whose result our own script scales to the converged plasma energy", "program": "dft", "known_error": "In our tests it gave 0.35 to 1.6 times the measured resistivities of 37 compounds, and typically 0.85 times, but no crystal in those tests has f electrons among its bands."}, "notes": ["The DFT code relaxed the crystal again in r²SCAN, where its volume is 6.1% smaller and its atoms move by up to 0.15 Å. Linear response gave its harmonic phonons and their coupling to the electrons, on a mesh that stands for a supercell 12 Å wide. The electrons' smearing of 0.4 eV, with which the phonons were calculated, can hide a weak charge-density wave. For the sums over the Fermi surface, the phonons and their coupling were interpolated onto a much denser mesh.", "The remaining notes are on the crystal's structure and ground state.", "r²SCAN leaves the 4f electron of trivalent Ce at the Fermi level, which can make an insulator a metal. A partly filled 4f shell has several states in r²SCAN, and a calculation can end in one that is up to 0.1 eV per atom above the lowest.", "r²SCAN can give a metal moments that are too large, or that the real one lacks, and can choose the wrong order."], "caution": "The crystal's structure or ground state is in some doubt; see the notes after the results.", "structure": {"cell": {"a": 9.911, "c": 6.279}, "sites": [["Ce", "2b", "1/3", "2/3", 0], ["Ce", "6c", 0.1266, 0.8734, 0.2229], ["Ce", "6c", 0.4623, 0.5377, 0.5106], ["Ir", "6c", 0.1881, 0.8119, 0.7596]], "relaxed_in": "r²SCAN", "starting_structure": "a calculated one from the Materials Project"}, "values": {"resistivity_300K_microohm_cm": null}, "ground_state": {"method": "r²SCAN", "program": "dft", "energy_above_hull_meV_per_atom": 0, "magnetic_order": "ferrimagnetic", "kind_of_order_is_decided_in_this_method": false}, "notes_on_the_results": {"notes": ["No value is given. The ground state has moments, which a run in PBEsol didn't keep, and this calculation is of the crystal without them.", "It is a semimetal or a poor metal, with a plasma energy of 1.2 eV in r²SCAN, whose few carriers depend too much on the functional and the mesh. Its electrons' mean free path would be only a few atomic spacings, where the Boltzmann equation fails. The run's numbers follow all the same. They may be far off.", "By the Boltzmann equation, phonons give a perfect crystal 805 μΩ cm at 300 K, as the inverse of its mean conductivity. It is 1147 in the plane of a and b, and 504 along c.", "Carriers, in r²SCAN: a plasma energy of 1.24 eV, 2.25 states per eV per atom at the Fermi level, and a root mean square speed of 0.08 × 10⁶ m/s. The plasma energy is a root mean square over directions. It is 1.03 in the plane of a and b, and 1.59 along c.", "Scattering: λ = 1.16, and λ_tr = 1.19 with each collision counted by how much it turns the current. Half of λ_tr comes from phonons under 5.0 meV. The lifetime, by Drude's formula, is 3.94 fs.", "In μΩ cm, the resistivity is 1207 λ_tr over the square of the plasma energy in eV, times 0.99 for how fully 300 K excites the phonons, and times 0.87 for the rest: the current favours the states that scatter least, and the bands change within kT of the Fermi level. With only the temperature and the phonons' excitation changed, as in Ziman's formula, it rises by 0.337% per K at 300 K, and falls to 192 μΩ cm at 77 K, where that formula errs high. Half of the resistivity at 77 K comes from phonons under 4.8 meV.", "The mean free path, weighted by the current, is 0.401 nm. That is so short that a real crystal's resistivity would begin to saturate, below this value. A square wire 8 nm wide along c, the best of three directions at right angles, would have 519 μΩ cm, if its walls scatter every electron diffusely. Wires in other directions may differ: in our two tests on cubic metals, they gave up to 7% more in NiAl, and about twice as much in ReO₃.", "By Drude's formula, the resistivity is scaled from the plasma energy on the Fermi surface's mesh to the converged one. The mean free path isn't scaled, and its change with the mesh isn't given. With an eighth of the points on the mesh for the Fermi surface, the resistivity comes out 3% lower, and changes by up to 4% along single directions, and the wire's differs by 3%. The full mesh's density of states is within 3% of the converged one. The phonons' own mesh wasn't refined.", "r²SCAN treats the f electrons of Ce as ordinary band electrons, which is wrong where they are nearly localised. Their repulsion, which is left out, makes them heavier and scatters the carriers, so the real resistivity may be several times higher. Spin–orbit coupling is left out, which may matter with Ce and Ir.", "The remaining notes are on the crystal's structure and ground state.", "The magnetic order is undecided, since the lowest states are too close to rank with confidence.", "In its magnetic order, a distortion strains the crystal by up to 0.8% and shifts atoms by up to 0.09 Å, which is averaged out in the structure that is given."]}, "run_times": {"this_property": ["r²SCAN single point (20 atoms, 36 k-points): 48 s on 4 vCPUs (Intel Xeon).", "r²SCAN single point (20 atoms, 200 k-points): 36 s on 16 vCPUs (Intel Xeon).", "r²SCAN relaxation (20 atoms, 96 k-points, 7 steps): 95 s on 16 vCPUs (Intel Xeon).", "r²SCAN DFPT electron–phonon coupling with its ground state, Boltzmann resistivity and Eliashberg equations (20 atoms, 6×6×6 k-mesh, 2×2×2 q-mesh, 14×14×14 fine k- and q-mesh): 2.6 h on 60 vCPUs (Intel Xeon).", "Together these used 154 vCPU-hours."]}}